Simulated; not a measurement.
{"property": "cleavage", "host": "RuTi", "host_structure": "B2", "plane": "(1 1 0)", "series": ["The cleavage of B2 RuTi", "The cleavage of B2 crystals on (1 1 0)"], "definition": "The work of separation is the energy to part the crystal at a cut, per unit area, and so is the sum of the two new faces' energies. The rigid one moves the two sides apart with no atom relaxed, and the traction is its slope with the opening. The cut is the one with the lowest relaxed work that was found in the plane's own cell, and the lowest work also counts any wider cell that was searched. Griffith's toughness is the stress intensity at which a sharp mode-I crack on this plane releases the lowest work, by anisotropic elasticity in plane strain. It is given as a range over the directions of the crack's front. It leaves out lattice trapping and plastic flow, so a ductile metal's real toughness is far higher. The z axis is the plane's normal, so a slab's upper face is (1 1 0).", "method": "r²SCAN in VASP 6.6.1 (a patched build), on 16 atoms that are 17.3 Å thick, in a cell of 3.07 × 4.34 Å, with about 12.5 Å of vacuum once they're apart. The learned potential PET-MAD ranked 2 cuts of the plane's own cell, and searched the lowest for other forms, in 34 relaxations from shakes and bursts of heat. It searched 3 doubled cells and the 2×2 one likewise, for reconstructions and stepped cuts, in 526 more. r²SCAN then relaxed the starts that are listed, and every value and structure here is DFT's. No atom was added or removed, and a reconstruction of a longer period would be missed. Proposed forms in which a layer peels off were left out, since in a metastable crystal they begin another phase. So were clean faces on which the search's heat or hard shakes had put an atom on another element's site, or sunk one metal below another, which takes diffusion. The slab's middle, with 4 of its atoms, was held as in the crystal. The rest was relaxed on 64 k-points, and the energy is on 162 k-points, with Methfessel–Paxton smearing of 0.2 eV and, where its faces differ, a dipole correction. A relaxation had that only if the slab has a gap and its two vacuum levels differ by over 1 eV. The closed cell has the same points in the plane, and its cut was opened by lengthening its third vector, with fewer points along that as it opens, which can move the curve's tail by up to 3% of the work. All values are from plane waves to 600 eV and the PAW datasets Ru_sv_GW and Ti_sv_GW. Stresses were corrected for the basis's Pulay stress. Moments, parallel on each face, were tried on any d elements among the atoms that lose bonds. A magnetic state is given if it's over 4 meV lower, so where moments are just setting in, a traction can be too high by a few per cent of the peak. PBEsol, RPBE and r²SCAN+rVV10 repeated the key energies, and the traction at r²SCAN's peak, as single points on its structures, strained to their own lattices, but for r²SCAN+rVV10, which is on r²SCAN's. The other functionals had the starting moments of r²SCAN's magnetic states, and tried no others. Bader's charges are from critic2. Neighbours are listed out to 3.24 Å, or to 1.22 times the nearest one's distance if that is more, and gaps are those on the k-mesh. There is no spin–orbit coupling, zero-point motion or temperature.", "known_errors": "The main method missed its check against published measurements, most of them taken from abstracts or at second hand: Griffith's toughness was off by 64% (1.3 MPa√m) at the median of 12 measured planes of metallic crystals, and too low in 9, as plastic flow adds to the real one, and the order was right in 60% of the pairs whose measurements differ by over 30%. The plane of lowest toughness was one that is seen to cleave most readily in 36 of 47 crystals. In a sample of planes, a finer k-mesh or a thicker slab moved the work by under 1%, but by 3% where a face reconstructs deeply. Single points in a second code, our DFT code, on the same structures gave most works within 2%, and all within about 4%. With dispersion a slab still attracts its images: twice the vacuum raised such functionals' works by up to 0.013 J/m², which is 3% of a layered crystal's. A harder search of the wider cells was then added wherever a wider form competes, except in metallic elements, but such a plane may have a still lower one. The traction is that of the cut of the lowest rigid work, and on the learned potential another cut's peak is over 10% lower in 4% of planes.", "rigid_work_of_separation_J_per_m2": {"r2SCAN": 5.89, "PBEsol": 5.98, "RPBE": 4.97, "r2SCAN+rVV10": 6.51}, "relaxed_work_of_separation_J_per_m2": {"r2SCAN": 5.59, "PBEsol": 5.71, "RPBE": 4.72, "r2SCAN+rVV10": 6.2}, "agreement_on_the_lowest_work": "The methods span 1.48 J/m², or 27% of their mean size.", "peak_traction_GPa": {"r2SCAN": 36.7, "PBEsol": 36.8, "RPBE": 31.4, "r2SCAN+rVV10": 38.4}, "agreement_on_the_traction": "The methods span 7 GPa, or 20% of their mean size.", "opening_at_the_peak_r2SCAN_ang": 0.6, "Griffith_toughness_r2SCAN_MPa_sqrt_m": [1.32, 1.39], "stiffness_along_the_normal_r2SCAN_GPa": 379, "cut": {"bonds_broken_in_the_cell": "4 Ru–Ti of 2.66 Å, 2 Ru–Ru of 3.07 Å, 2 Ti–Ti of 3.07 Å", "outermost_atoms": "1 Ru + 1 Ti on both faces", "gap_between_its_atomic_planes_ang": 2.17, "bonds_broken_per_nm2": 60.2, "rigid_work_per_broken_bond_r2SCAN_eV": 0.61}, "perfect_crystal_r2SCAN": {"space_group": "Pm-3m (221)", "conventional_cell_to_which_the_indices_refer": {"a_ang": 3.066}, "atoms": [{"element": "Ru", "neighbours_ang": "8 Ti at 2.655, 6 Ru at 3.066", "bader_charge_e": -1.41}, {"element": "Ti", "neighbours_ang": "8 Ru at 2.655, 6 Ti at 3.066", "bader_charge_e": 1.41}]}, "rigid_opening_r2SCAN": {"columns": ["opening_ang", "energy_J_per_m2", "traction_GPa"], "rows": ["0 | 0.0 | -0.02", "0.15 | 0.143 | 18.0", "0.3 | 0.501 | 29.0", "0.45 | 0.984 | 34.8", "0.6 | 1.524 | 36.7", "0.8 | 2.245 | 35.2", "1.05 | 3.068 | 30.5", "1.4 | 3.999 | 22.7", "1.9 | 4.883 | 13.3", "2.6 | 5.505 | 5.53", "3.6 | 5.801 | 1.4", "apart | 5.888 | –"]}, "starts_on_the_coarser_mesh_r2SCAN": [{"start": "the rigid cut", "work_J_per_m2": 5.59, "ended": "as the one given"}, {"start": "a shake of the best", "work_J_per_m2": 5.59}], "relaxed_slab_r2SCAN": {"work_function_eV": 4.54, "outermost_atoms_of_either_face": [{"element": "Ti", "depth_ang": 0.0, "moved_outwards_ang": 0.0, "moved_sideways_ang": 0.0, "neighbours_ang": "6 Ru at 2.663, 2 Ti at 3.049, 2 Ti at 3.066", "bader_charge_e": 1.22}, {"element": "Ru", "depth_ang": 0.15, "moved_outwards_ang": -0.15, "moved_sideways_ang": 0.0, "neighbours_ang": "2 Ti at 2.516, 4 Ti at 2.660, 2 Ru at 2.974, 2 Ru at 3.066", "bader_charge_e": -1.37}, {"element": "Ti", "depth_ang": 2.14, "moved_outwards_ang": 0.03, "moved_sideways_ang": 0.0, "neighbours_ang": "2 Ru at 2.516, 4 Ru at 2.656, 2 Ru at 2.688, 2 Ti at 3.049, 2 Ti at 3.066, 2 Ti at 3.083", "bader_charge_e": 1.41}, {"element": "Ru", "depth_ang": 2.18, "moved_outwards_ang": -0.01, "moved_sideways_ang": 0.0, "neighbours_ang": "2 Ti at 2.641, 4 Ti at 2.656, 2 Ti at 2.669, 2 Ru at 2.974, 4 Ru at 3.066", "bader_charge_e": -1.32}], "structure": {"cell_ang": [[3.066, 0.0, 0.0], [0.0, 4.336, 0.0], [0.0, 0.0, 27.7]], "atoms_ang": ["Ru 0.000 2.168 6.396", "Ti -1.533 0.000 6.247", "Ru 0.000 4.336 8.431", "Ti -1.533 2.168 8.391", "Ru 0.000 6.504 10.598", "Ti -1.533 4.336 10.582", "Ru 0.000 8.673 12.754", "Ti -1.533 6.504 12.754", "Ru 0.000 10.841 14.923", "Ti -1.533 8.673 14.923", "Ru 0.000 13.009 17.079", "Ti -1.533 10.841 17.095", "Ru 0.000 15.177 19.246", "Ti -1.533 13.009 19.286", "Ru 0.000 17.345 21.281", "Ti -1.533 15.177 21.430"]}}, "run_times": ["r²SCAN relaxation of the crystal, in VASP (2 atoms): 138 s on 16 vCPUs (AMD EPYC).", "a search of cuts and their faces on the learned potential PET-MAD (16 atoms): 79 s on 16 vCPUs (Intel Xeon).", "r²SCAN relaxation of a slab, in VASP (16 atoms): 1,163 s on 16 vCPUs (AMD EPYC).", "r²SCAN trial of moments, in VASP (16 atoms): 2,355 s on 16 vCPUs (AMD EPYC).", "r²SCAN relaxation of a slab, from a shake, in VASP (16 atoms): 2,965 s on 16 vCPUs (AMD EPYC).", "r²SCAN single point of the closed cell, in VASP (16 atoms): 1,505 s on 16 vCPUs (AMD EPYC).", "r²SCAN single point of a slab, in VASP, 2 runs (16 atoms): 1,280 to 5,049 s each on 16 vCPUs (AMD EPYC).", "r²SCAN single point of a partly opened cut, in VASP, 10 runs (16 atoms): 1,071 to 2,191 s each on 16 vCPUs (AMD EPYC, Intel Xeon).", "PBEsol relaxation of the crystal, in VASP (2 atoms): 34 s on 16 vCPUs (AMD EPYC).", "PBEsol single point of the closed cell, in VASP (16 atoms): 839 s on 16 vCPUs (AMD EPYC).", "PBEsol single point of a slab, in VASP, 2 runs (16 atoms): 747 to 1,208 s each on 16 vCPUs (AMD EPYC).", "PBEsol single point of a partly opened cut, in VASP (16 atoms): 1,014 s on 16 vCPUs (AMD EPYC).", "RPBE relaxation of the crystal, in VASP (2 atoms): 36 s on 16 vCPUs (AMD EPYC).", "RPBE single point of the closed cell, in VASP (16 atoms): 954 s on 16 vCPUs (AMD EPYC).", "RPBE single point of a slab, in VASP, 2 runs (16 atoms): 895 to 1,308 s each on 16 vCPUs (AMD EPYC).", "RPBE single point of a partly opened cut, in VASP (16 atoms): 1,078 s on 16 vCPUs (AMD EPYC).", "r²SCAN+rVV10 single point of the closed cell, in VASP (16 atoms): 1,028 s on 16 vCPUs (AMD EPYC).", "r²SCAN+rVV10 single point of a slab, in VASP, 2 runs (16 atoms): 1,205 to 1,317 s each on 16 vCPUs (AMD EPYC, Intel Xeon).", "r²SCAN+rVV10 single point of a partly opened cut, in VASP (16 atoms): 1,815 s on 16 vCPUs (AMD EPYC).", "a search of faces in a wider cell on the learned potential PET-MAD, 4 runs (32 to 64 atoms): 321 to 1,026 s each on 16 vCPUs (AMD EPYC).", "r²SCAN phonons and stiffness of the unstrained crystal, in VASP (32 atoms): 3,992 s on 32 vCPUs (AMD EPYC)."]}